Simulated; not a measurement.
{"formula": "CsPbCrCl6", "space_group": "P312", "property": "orbital make-up of the electronic states", "method": {"name": "r²SCAN+U+rVV10 (U = 1 eV on Cr), with Löwdin's projections of the states", "program": "our DFT code", "known_error": "In our tests on eleven compounds of Cr to Ni, VASP's U, which acts on other orbitals than our DFT code's, gave the d states 1 to 9 points more of the valence edge, in one made the lowest empty state another band's, and moved the d states' centre up by up to 0.4 eV and the anion's p down by up to 0.6 in the five where those were compared, while another choice of orbitals often changes a share by 10 to 60% of itself."}, "notes": ["Our DFT code projects the states on free atoms' orbitals, made orthogonal by Löwdin's method, and our own script averages over energy, so counts and shares are approximate.", "A shell's centre is the mean energy of the middle 80% of its filled states, over all its element's atoms, and its marks are the means around their 10% and 90% points. Its count includes its share of the bonds, so a formally empty shell has one too.", "Energies are from the valence-band top, and states are counted down to −17 eV. A shell may have gaps between its marks, so its centre is a mean and needn't be a level. Weight in a distant band can pull a mark far out, and the centre too.", "The U lowers the filled states of the shell that it acts on and raises the empty ones, so these figures depend on its size.", "The shares of the highest filled and the lowest empty state are means over any states that are degenerate with them. Those within 0.3 eV can differ, since a flatter band nearby can outweigh that state.", "The rest of the states lies in shells that aren't named, such as most elements' outer s, or in no orbital, as between the atoms. Most metals' empty p shells aren't projected on, so their neighbours' counts and shares take in part of that weight.", "The empty d shell of Cs isn't projected on, so the other atoms' shares take in part of that weight.", "These states are calculated without spin–orbit coupling, which would split Cs 5p and Pb 6p.", "The remaining notes are on the crystal's structure and ground state.", "In our tests on five chlorides and bromides, the gap in r²SCAN with a U was up to 1.5 eV too narrow.", "r²SCAN+U+rVV10 can choose the wrong magnetic order, or give one to a crystal that really has none."], "values": {"filled_shells": {"Cs 5p": {"electrons_per_atom": 6.0, "centre_eV": -6.56, "lower_mark_eV": -6.7, "upper_mark_eV": -6.2}, "Pb 6s": {"electrons_per_atom": 2.0, "centre_eV": -5.78, "lower_mark_eV": -7.4, "upper_mark_eV": -0.1}, "Pb 6p": {"electrons_per_atom": 1.2, "centre_eV": null, "lower_mark_eV": null, "upper_mark_eV": -1.4}, "Cr 3d": {"electrons_per_atom": 4.4, "centre_eV": -2.29, "lower_mark_eV": -4.6, "upper_mark_eV": -0.6}, "Cl 3p": {"electrons_per_atom": 5.5, "centre_eV": -1.92, "lower_mark_eV": -3.4, "upper_mark_eV": -0.7}}, "shares_within_0.3_eV_of_the_valence_band_top_percent": {"Cl 3p": 72, "Pb 6s": 17, "Cr 3d": 9, "the rest": 2}, "shares_within_0.3_eV_of_the_conduction_band_bottom_percent": {"Cr 3d": 60, "Cl 3p": 31, "Pb 6p": 2, "the rest": 7}, "shares_of_the_highest_filled_state_percent": {"Cl 3p": 71, "Pb 6s": 16, "Cr 3d": 11, "the rest": 1}, "shares_of_the_lowest_empty_state_percent": {"Cr 3d": 60, "Cl 3p": 28, "Pb 6p": 4, "the rest": 8}}, "structure": {"cell": {"a": 6.936, "c": 7.329}, "sites": [["Cs", "1a", 0, 0, 0], ["Pb", "1d", "1/3", "2/3", 0.5], ["Cr", "1f", "2/3", "1/3", 0.5], ["Cl", "6l", 0.3938, 0.0552, 0.6909]], "relaxed_in": "r²SCAN+U+rVV10 (U = 1 eV on Cr)", "starting_structure": "a calculated one from the Alexandria database"}, "ground_state": {"method": "r²SCAN+U+rVV10", "program": "our DFT code", "energy_above_hull_meV_per_atom": 86, "magnetic_order": "antiferromagnetic"}, "notes_on_the_results": {"notes": ["Part of Pb 6p lies far down, among the s bands, which pull its lower mark down to −14.2 eV, and can pull its centre too, which comes out at −4.35 eV, so neither is given as a value.", "The highest energy at which Cs 5p holds most of the states is −6.42 eV, and the next band begins 2.45 eV above that."]}, "run_times": {"this_property": ["Our DFT code, r²SCAN+U+rVV10 single point with density of states (18 atoms, 4×4×4 k-mesh, 9×9×9 k-mesh for the density of states, spin-polarised): 27 min on 16 vCPUs (Intel Xeon)."]}}